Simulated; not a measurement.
{"formula": "BaReO4F", "space_group": "C2/m", "property": "orbital make-up of the electronic states", "method": {"name": "r²SCAN, with Löwdin's projections of the states", "program": "our DFT code", "known_error": "In our tests on 61 crystals, our DFT code and VASP agreed within 0.05 eV on a centre and 1 point on a share nine times in ten, but another choice of orbitals often changes a share by 10 to 60% of itself, and typically moves a centre by 0.1 eV, or by 0.3 for an early metal's d and 0.7 for a metal's p."}, "notes": ["Our DFT code projects the states on free atoms' orbitals, made orthogonal by Löwdin's method, and our own script averages over energy, so counts and shares are approximate.", "A shell's centre is the mean energy of the middle 80% of its filled states, over all its element's atoms, and its marks are the means around their 10% and 90% points. Its count includes its share of the bonds, so a formally empty shell has one too.", "What a shell has below the lowest energy that is counted, as in the 2s bands of N, O and F, is left out, so its count can be short.", "Energies are from the valence-band top, and states are counted down to −12 eV, or −17 for Ba 5p. A shell may have gaps between its marks, so its centre is a mean and needn't be a level. Weight in a distant band can pull a mark far out, and the centre too.", "The shares of the highest filled and the lowest empty state are means over any states that are degenerate with them. Those within 0.3 eV can differ, since a flatter band nearby can outweigh that state.", "The rest of the states lies in shells that aren't named, such as most elements' outer s, or in no orbital, as between the atoms. Most metals' empty p shells aren't projected on, so their neighbours' counts and shares take in part of that weight.", "The empty d shell of Ba is projected on for the shares, and not for the counts.", "The d shell of Ba is wide enough to take in part of the neighbours' states, so its weight in the filled states can be too high.", "These states are calculated without spin–orbit coupling, which would split Ba 5p and Re 5d.", "The remaining notes are on the crystal's structure and ground state.", "The gap in r²SCAN is typically 20 to 30% too narrow, by our tests."], "caution": "The crystal's structure or ground state is in some doubt; see the notes after the results.", "structure": {"cell": {"a": 9.132, "b": 8.376, "c": 7.603, "beta": 98.02}, "sites": [["Ba", "4i", 0.1923, 0, 0.165], ["Re", "4i", 0.3336, 0, 0.7373], ["O", "4i", 0.2244, 0, 0.5322], ["O", "4i", 0.4869, 0, 0.3087], ["O", "8j", 0.1753, 0.3274, 0.1371], ["F", "4i", 0.0824, 0, 0.8336]], "relaxed_in": "r²SCAN", "starting_structure": "a calculated one from the Alexandria database"}, "values": {"filled_shells": {"Ba 5p": {"electrons_per_atom": 5.9, "centre_eV": -9.27, "lower_mark_eV": -9.4, "upper_mark_eV": -8.2}, "Re 5d": {"electrons_per_atom": 3.8, "centre_eV": -3.97, "lower_mark_eV": -4.2, "upper_mark_eV": -3.7}, "O 2p": {"electrons_per_atom": 4.8, "centre_eV": -1.78, "lower_mark_eV": -4.1, "upper_mark_eV": -0.1}, "F 2p": {"electrons_per_atom": 5.8, "centre_eV": -0.93, "lower_mark_eV": -2.3, "upper_mark_eV": -0.1}}, "shares_within_0.3_eV_of_the_valence_band_top_percent": {"O 2p": 74, "F 2p": 24, "Ba 5d": 1, "the rest": 2}, "shares_within_0.3_eV_of_the_conduction_band_bottom_percent": {"Re 5d": 50, "O 2p": 42, "Ba 5d": 5, "the rest": 4}, "shares_of_the_highest_filled_state_percent": {"O 2p": 76, "F 2p": 22, "the rest": 1}, "shares_of_the_lowest_empty_state_percent": {"Re 5d": 48, "O 2p": 35, "Ba 5d": 14, "F 2p": 1, "the rest": 2}}, "ground_state": {"method": "r²SCAN", "program": "our DFT code", "energy_above_hull_meV_per_atom": 80, "magnetic_order": "none"}, "notes_on_the_results": {"notes": ["The highest energy at which Ba 5p holds most of the states is −9.13 eV, and the next band begins 4.80 eV above that.", "The remaining notes are on the crystal's structure and ground state.", "The crystal's relaxation moved far from the starting structure."]}, "run_times": {"this_property": ["Our DFT code, r²SCAN single point with density of states, 2 runs (14 atoms, 4×4×4 k-mesh, 648-point k-mesh for the density of states): 29 to 32 s each on 16 vCPUs (Intel Xeon).", "Of these, the runs added for the analysis of the shells (methods run: r²SCAN) used 8.5 vCPU-minutes.", "Of these, the runs added for the analysis of the band edges (methods run: r²SCAN) used 7.7 vCPU-minutes.", "A calculation may also rest on runs that weren't added for it."]}}